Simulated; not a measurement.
{"formula": "Pd6AuH3", "space_group": "P1", "property": "plasma frequency and Fermi velocity", "method": {"name": "r²SCAN", "program": "The DFT code and BoltzTraP2 26.3.1", "known_error": "In our tests on 28 metals, its plasma frequencies missed the measured ones by 13% in the median and were mostly too high, most of all in the magnets Fe and FeSn, at 1.7 and 2.6 times the measured."}, "notes": ["BoltzTraP2 interpolated the bands from 7492 irreducible k-points. The sums over the Fermi surface are at 300 K, without spin–orbit coupling. The plasma frequency is Drude's, unscreened. All electrons are taken to have one mean free path λ, which isn't calculated. Correlations that make electrons heavier are left out."], "structure": {"cell": {"a": 4.993, "b": 4.938, "c": 5.006, "alpha": 99.54, "beta": 99.35, "gamma": 99.49}, "sites": [["Pd", "1a", 0, 0, 0], ["Pd", "1a", 0.124, 0.2618, 0.5577], ["Pd", "1a", 0.2887, 0.5539, 0.1534], ["Pd", "1a", 0.4076, 0.8514, 0.7077], ["Pd", "1a", 0.7054, 0.404, 0.8436], ["Pd", "1a", 0.8485, 0.6974, 0.4215], ["Au", "1a", 0.5634, 0.1255, 0.2806], ["H", "1a", 0.3597, 0.5124, 0.812], ["H", "1a", 0.7402, 0.7639, 0.7423], ["H", "1a", 0.9684, 0.661, 0.0984]], "relaxed_in": "r²SCAN", "starting_structure": "a calculated one from the Alexandria database"}, "values": {"plasma_frequency_eV": 4.96, "rms_fermi_velocity_1e5_m_per_s": 6.55, "resistivity_times_mean_free_path_1e-16_ohm_m2": 13.8, "lowest_plasma_frequency_eV": 4.78, "highest_plasma_frequency_eV": 5.08, "resistivity_times_mean_free_path_along_best_axis_1e-16_ohm_m2": 13.2, "resistivity_times_mean_free_path_along_worst_axis_1e-16_ohm_m2": 14.3}, "ground_state": {"method": "r²SCAN", "program": "dft", "energy_above_hull_meV_per_atom": 0, "magnetic_order": "none"}, "notes_on_the_results": {"notes": ["The plasma frequency is 5.08 eV at 9° from the normal to the bc plane, 5.01 at 10° from the normal to the ab plane and 4.78 at 10° from b, with a root mean square of 4.96. On their own k-mesh, these sums have 0.26 states per eV and atom at the Fermi level.", "The resistivity times λ is 13.2 × 10⁻¹⁶ Ω m² at 18° from [10−1], 13.8 at 20° from [101] and 14.3 at 5° from b, with a harmonic mean of 13.8."]}, "run_times": {"this_property": ["r²SCAN single point with band energies, 15 runs (10 atoms, 420 k-points): from 15 s (bands at 320 k-points) to 77 s (bands at 1,070 k-points) on 16 vCPUs, summing to 10 min.", "BoltzTraP2, band interpolation and Boltzmann transport, 3 runs (10 atoms): from 13 s (6 bands, 338 irreducible k-points) to 50 s (7 bands, 2,690 irreducible k-points) on 4 vCPUs (AMD EPYC), summing to 81 s.", "BoltzTraP2, band interpolation and Boltzmann transport (10 atoms, 7 bands, 7,492 irreducible k-points): 2.5 min on 32 vCPUs (AMD EPYC).", "Together these used 4.1 vCPU-hours."]}}